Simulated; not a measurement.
{"formula": "Sc4ZrAl", "space_group": "Cmmm", "property": "Bader charges", "method": {"name": "r²SCAN, with Bader's analysis of the density", "program": "our DFT code", "known_error": "In our tests on over 100 crystals, our DFT code's and VASP's mean charges of an element differed by 0.01 e in the median, and by about 0.3 e at most, in perchlorates, where our DFT code's match a calculation with all the electrons."}, "notes": ["Sites are numbered by element in the order of the structure's list, and are given only where an element's atoms differ by 0.05 e or more.", "A Bader charge is not an oxidation state: in a salt it's usually smaller, and in an alloy it also counts how the atoms share the space.", "Our own script averages the atoms' charges, and gives any maximum of the density on a bond between two like atoms of a non-metal or metalloid to those atoms.", "Electrons between the atoms, as in an electride, count as an atom's unless the density has a maximum there."], "caution": "The crystal's structure or ground state is in some doubt; see the notes after the results.", "structure": {"cell": {"a": 4.432, "b": 13.926, "c": 4.378}, "sites": [["Sc", "4i", 0, 0.3386, 0], ["Sc", "4j", 0, 0.1549, 0.5], ["Zr", "2a", 0, 0, 0], ["Al", "2c", 0.5, 0, 0.5]], "relaxed_in": "r²SCAN", "starting_structure": "a calculated one from the Alexandria database"}, "values": {"mean_charges_e": {"Sc": 0.67, "Zr": -0.8, "Al": -1.88}, "charges_of_unlike_sites_e": {"Sc1": 0.82, "Sc2": 0.52}, "mean_basin_volumes_Å3": {"Sc": 18.5, "Zr": 30.0, "Al": 31.0}}, "ground_state": {"method": "r²SCAN", "program": "our DFT code", "energy_above_hull_meV_per_atom": 67, "magnetic_order": "antiferromagnetic"}, "notes_on_the_results": {"notes": ["The remaining notes are on the crystal's structure and ground state.", "Only some starts reach its moments, and DFT often gives such a metal moments that the real one lacks, so this one's may not be real."]}, "run_times": {"this_property": ["Our DFT code, r²SCAN single point with Bader charges (12 atoms, 384 k-points, spin-polarised): 44 s on 16 vCPUs (AMD EPYC)."]}}